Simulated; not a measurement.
{"formula": "K3LaU2Se6", "space_group": "C2/m", "property": "orbital make-up of the electronic states", "method": {"name": "r²SCAN+rVV10, with Löwdin's projections of the states", "program": "our DFT code", "known_error": "In our tests on 61 crystals, our DFT code and VASP agreed within 0.05 eV on a centre and 1 point on a share nine times in ten, but another choice of orbitals often changes a share by 10 to 60% of itself, and typically moves a centre by 0.1 eV, or by 0.3 for an early metal's d and 0.7 for a metal's p."}, "notes": ["Our DFT code projects the states on free atoms' orbitals, made orthogonal by Löwdin's method, and our own script averages over energy, so counts and shares are approximate.", "A shell's centre is the mean energy of the middle 80% of its filled states, over all its element's atoms, and its marks are the means around their 10% and 90% points. Its count includes its share of the bonds, so a formally empty shell has one too.", "Energies are from the valence-band top, and states are counted down to −12 eV, or −17 for K 3p, La 5d, U 6d and Se 4p. A shell may have gaps between its marks, so its centre is a mean and needn't be a level. Weight in a distant band can pull a mark far out, and the centre too.", "In reality the 5f states of U are much changed by spin–orbit coupling and by correlation, which are left out, so their figures are only a rough guide.", "The shares of the highest filled and the lowest empty state are means over any states that are degenerate with them. Those within 0.3 eV can differ, since a flatter band nearby can outweigh that state.", "The rest of the states lies in shells that aren't named, such as most elements' outer s, or in no orbital, as between the atoms. Most metals' empty p shells aren't projected on, so their neighbours' counts and shares take in part of that weight.", "The d shells of La and U are wide enough to take in part of the neighbours' states, so their weight in the filled states can be too high.", "The f shell of La is empty in the free atom, so its count is mixed in from other states, and its weight in the filled states depends much on the projection.", "These states are calculated without spin–orbit coupling, which would split Se 4p.", "The remaining notes are on the crystal's structure and ground state.", "A partly filled 5f shell has several states in r²SCAN, and a calculation can end in one that is up to 0.1 eV per atom above the lowest, with another gap and another ranking of the magnetic orders.", "The ground state's moments on uranium are the spins alone, without the orbital moments that spin–orbit coupling brings. The real moments on uranium, and their order, may be quite different, or they may vanish.", "r²SCAN puts the filled 5f levels of uranium too high and the empty ones too low, so the real gap may be much wider than r²SCAN's.", "With spin–orbit coupling a gap in r²SCAN+rVV10 is usually too narrow, so it needn't be nearer the real one than the gap without.", "r²SCAN+rVV10 can choose the wrong magnetic order, or give one to a crystal that really has none."], "caution": "The crystal's structure or ground state is in some doubt; see the notes after the results.", "values": {"filled_shells": {"K 3p": {"electrons_per_atom": 6.0, "centre_eV": -14.87, "lower_mark_eV": -15.0, "upper_mark_eV": -14.7}, "La 5d": {"electrons_per_atom": 1.8, "centre_eV": null, "lower_mark_eV": null, "upper_mark_eV": -2.0}, "La 4f": {"electrons_per_atom": 0.2, "centre_eV": -2.63, "lower_mark_eV": -3.6, "upper_mark_eV": -0.9}, "U 6d": {"electrons_per_atom": 1.9, "centre_eV": null, "lower_mark_eV": null, "upper_mark_eV": -2.8}, "U 5f": {"electrons_per_atom": 3.2, "centre_eV": -0.29, "lower_mark_eV": -2.1, "upper_mark_eV": 0.0}, "Se 4p": {"electrons_per_atom": 4.8, "centre_eV": -3.25, "lower_mark_eV": -4.2, "upper_mark_eV": -2.5}}, "shares_within_0.3_eV_of_the_valence_band_top_percent": {"U 5f": 91, "Se 4p": 4, "La 5d": 2, "U 6d": 2, "the rest": 1}, "shares_within_0.3_eV_of_the_conduction_band_bottom_percent": {"U 6d": 45, "La 5d": 26, "Se 4p": 8, "U 5f": 5, "La 4f": 1, "the rest": 14}, "shares_of_the_highest_filled_state_percent": {"U 5f": 89, "Se 4p": 6, "La 5d": 2, "U 6d": 1, "La 4f": 1, "the rest": 1}, "shares_of_the_lowest_empty_state_percent": {"U 6d": 48, "La 5d": 28, "Se 4p": 8, "the rest": 16}}, "structure": {"cell": {"a": 7.521, "b": 13.046, "c": 7.958, "beta": 108.44}, "sites": [["K", "2a", 0, 0, 0], ["K", "4g", 0, 0.3346, 0], ["La", "2d", 0, 0.5, 0.5], ["U", "4h", 0, 0.1668, 0.5], ["Se", "4i", 0.2321, 0, 0.7136], ["Se", "8j", 0.2407, 0.3307, 0.7143]], "relaxed_in": "r²SCAN+rVV10", "starting_structure": "a calculated one from the Alexandria database"}, "ground_state": {"method": "r²SCAN+rVV10", "program": "our DFT code", "energy_above_hull_meV_per_atom": 1, "magnetic_order": "antiferromagnetic"}, "notes_on_the_results": {"notes": ["Part of La 5d lies far down, among the s bands, which pull its lower mark down to −11.4 eV, and can pull its centre too, which comes out at −4.11 eV, so neither is given as a value.", "Part of U 6d lies far down, among the s bands, which pull its lower mark down to −13.2 eV, and can pull its centre too, which comes out at −4.61 eV, so neither is given as a value.", "The highest energy at which K 3p holds most of the states is −14.79 eV, and the next band begins 0.95 eV above that.", "The remaining notes are on the crystal's structure and ground state.", "The ground state's band edges weren't searched for again with spin–orbit coupling, so its gap with that may be too wide."]}, "run_times": {"this_property": ["Our DFT code, r²SCAN+rVV10 single point with density of states, with its SCF unconverged (24 atoms, 48 k-points, 280-point k-mesh for the density of states, spin-polarised): 22 min on 16 vCPUs (Intel Xeon).", "Our DFT code, r²SCAN+rVV10 single point with density of states (24 atoms, 48 k-points, 280-point k-mesh for the density of states, spin-polarised): 25 min on 32 vCPUs (Intel Xeon).", "Together these used 19 vCPU-hours."]}}